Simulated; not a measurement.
{"formula": "Ca2Zn2Sn3", "space_group": "Cmcm", "property": "Mössbauer parameters", "of": {"nucleus": "119Sn"}, "method": {"name": "r²SCAN", "program": "dft", "known_error": "In our tests its isomer shifts missed 27 measured ones by 0.12 mm/s on average, and its splittings were typically a quarter off, and too large for tin(II)."}, "notes": ["The parameters are for atoms at rest. Velocities are for the γ ray of 23.87 keV. The splitting has the sign of eQVzz, for the excited level's tabulated quadrupole moment Q of −132 mb (Stone, IAEA, INDC(NDS)-0833, 2021). A site's number counts its element's sites in the structure's order.", "The isomer shift is against CaSnO₃ or SnO₂, from the density at the nucleus by a straight line that is fitted to the measured shifts of 27 sites. How well it ranks similar crystals hasn't been tested.", "Spin–orbit coupling is left out, which can move the gradients at and beside Sn. In our tests it moved some heavy elements' by next to nothing, and Bi's in Bi₂Se₃ by over half.", "Where the asymmetry is near 1, the signs and Vzz's axis say little.", "The remaining notes are on the crystal's structure and ground state.", "r²SCAN puts grey tin, the reference for Sn, about 0.1 eV per atom too far below white tin, the metal (against the real difference in Mehl et al., arXiv:2010.07168). So a metal's formation energy can be about 0.1 eV too high for each Sn atom, as our fit to measured intermetallics also finds, with a wide scatter. That changes its energy above the hull only where elemental Sn is a competing phase."], "structure": {"cell": {"a": 4.82, "b": 20.297, "c": 7.121}, "sites": [["Ca", "4c", 0, 0.0427, 0.25], ["Ca", "4c", 0, 0.8435, 0.25], ["Zn", "8f", 0, 0.3043, 0.5632], ["Sn", "4c", 0, 0.2223, 0.25], ["Sn", "8f", 0, 0.4313, 0.0513]], "relaxed_in": "r²SCAN", "starting_structure": "a guess, made by putting other elements into a known structure and scaling its cell"}, "values": {"sites": {"Sn1": {"isomer_shift_mm_per_s": 1.94, "quadrupole_splitting_mm_per_s": -0.47, "Vzz_1e21_V_per_m2": 5.07, "asymmetry": 0.82, "Vzz_axis": "along a"}, "Sn2": {"isomer_shift_mm_per_s": 1.97, "quadrupole_splitting_mm_per_s": 1.35, "Vzz_1e21_V_per_m2": -16.0, "asymmetry": 0.35, "Vzz_axis": "along a"}}, "mean_isomer_shift_mm_per_s": 1.96}, "ground_state": {"method": "r²SCAN", "program": "dft", "energy_above_hull_meV_per_atom": 81, "magnetic_order": "none"}, "notes_on_the_results": {"notes": ["By Löwdin's projections, Sn1's valence shell holds 1.65 s and 3.73 p electrons, of which the p orbital along the axis of Vzz holds 1.23 electrons, and the two across it 1.25 each on average; Sn2's valence shell holds 1.45 s and 3.20 p electrons, of which the p orbital along the axis of Vzz holds 1.26 electrons, and the two across it 0.97 each on average. These counts move charge from anions to cations, so they compare only between sites with like neighbours, and to about 0.03 electron. In our tests such counts followed large changes of a gradient, but not always those of about 10%. In a few test crystals an s electron was worth about +3.6 mm/s of shift, and a p electron −0.4."]}, "run_times": {"this_property": ["r²SCAN single point with electric field gradients, 2 runs (14 atoms): 14 s (288 k-points) and 22 s (560 k-points) on 16 vCPUs (AMD EPYC).", "r²SCAN single point (14 atoms, 288 k-points): 20 s on 16 vCPUs (AMD EPYC).", "Together these used 15 vCPU-minutes."]}}